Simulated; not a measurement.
{"formula": "TlDySe2", "space_group": "R-3m", "property": "lattice thermal conductivity", "of": {"temperature_K": 300}, "method": {"name": "the phonons' Boltzmann equation with three-phonon, four-phonon and isotope scattering, and wave-like tunnelling between branches, on forces from r²SCAN+rVV10", "program": "Our DFT code, phono3py 4.13 and FourPhonon 1.3, with our own scripts for the force constants", "known_error": "In our test of r²SCAN near 300 K on 44 crystals that are bonded in three dimensions, it lay typically 13% above single crystals' measured values and 50% above polycrystals', and one in ten was off by a factor of 2."}, "notes": ["The crystal is taken as perfectly ordered, and any mixing of its elements on one kind of site, as in a solid solution, would usually lower the conductivity, and greatly if their masses differ widely.", "The conductivity is a mean over directions, for the perfect lattice as it is at 0 K, whether or not that survives to this temperature.", "The force constants were fitted to the forces in 108 randomly displaced supercells, with Born charges found by perturbation theory in our DFT code with r²SCAN.", "The strongest bonds set the cubic forces' share, which says little of a loosely held atom.", "The carriers' medians are weighted by the heat that each mode carries, and that of the free path needn't be the product of the other two. These medians follow whichever modes still carry the heat, so more scattering can raise them.", "Branches are counted from the lowest at each wavevector.", "The phonons' mesh has 3,969 wavevectors, and a listed mode's share of the heat is that of all its equivalent wavevectors together. The modes nearest Γ also stand for the longer waves that the mesh misses, so their shares, and those of the lowest frequencies, depend on the mesh. The four-phonon rates are sampled at random, so the lifetime and share of a mode that is scattered mostly that way can be far off.", "Tunnelling between branches is in the conductivity, and is left out of the shares of the heat and of the medians.", "The 4f levels of Dy, which scatter phonons and hold heat in a real crystal, are left out.", "Wavevectors q are in the reciprocal axes of the conventional cell.", "The vibrations are calculated without spin–orbit coupling, which can shift them with such heavy atoms.", "Our tests of these vibrations against measurement had no crystal with a partly filled 4f shell in the core.", "The remaining notes are on the crystal's structure and ground state.", "Dy is calculated as trivalent, with its 4f electrons held in the core, so their moment and levels are left out. Its PAW file is pslibrary's, regenerated with an added f projector that was set by agreement with VASP.", "The gap in r²SCAN+rVV10 is typically 20 to 30% too narrow, by our tests.", "The ground state's values with spin–orbit coupling are our DFT code's without it, plus the changes that VASP finds in r²SCAN, since our DFT code can't add it with our PAW files that hold 4f electrons in the core."], "caution": "Some of these results are doubtful; see the notes after them.", "values": {"conductivity_W_per_m_K": 1.6, "conductivity_by_axis_W_per_m_K": {"a": 1.7, "b": 1.7, "c": 1.3}, "isotopically_pure_conductivity_W_per_m_K": 1.6, "conductivity_in_100_nm_grains_W_per_m_K": 1.2, "conductivity_by_axis_within_one_100_nm_grain_W_per_m_K": {"a": 1.4, "b": 1.4, "c": 0.84}, "frequency_below_which_heat_is_carried_in_100_nm_grains_cm-1": {"50%": 55, "90%": 148}, "percent_of_heat_by_the_lowest_three_branches_in_100_nm_grains": 43, "lattice_thermal_diffusivity_mm2_per_s": 1.1, "isochoric_heat_capacity_MJ_per_m3_K": 1.43, "heat_carriers": {"median_free_path_nm": 9.6, "median_speed_km_per_s": 1.6, "median_lifetime_ps": 7.1, "percent_of_heat_capacity_that_carries_half_the_heat": 2.4}, "frequency_below_which_heat_is_carried_cm-1": {"50%": 37, "90%": 143}, "percent_of_heat_by_frequency_cm-1": {"0 to 20": 31, "20 to 40": 20, "40 to 60": 13, "60 to 80": 10, "80 to 100": 9, "100 to 120": 1, "120 to 140": 4, "140 to 160": 8, "over 160": 3}, "percent_of_heat_by_branch": {"1": 21, "2": 17, "3": 18, "4": 8, "5": 12, "6": 9, "7 to 12": 15}, "modes_that_carry_the_most_heat": [{"branch": 3, "at": "q = (1/21, 0, 0)", "equivalent_wavevectors": 6, "frequency_cm-1": 15, "speed_km_per_s": 3.3, "lifetime_ps": 62, "percent_of_heat": 4.2}, {"branch": 1, "at": "q = (0, 1/21, 1/3)", "equivalent_wavevectors": 6, "frequency_cm-1": 12, "speed_km_per_s": 1.8, "lifetime_ps": 170, "percent_of_heat": 3.3}, {"branch": 3, "at": "q = (0, 0, 1/3)", "equivalent_wavevectors": 2, "frequency_cm-1": 15, "speed_km_per_s": 3.2, "lifetime_ps": 120, "percent_of_heat": 3.2}, {"branch": 2, "at": "q = (1/21, 0, 1/3)", "equivalent_wavevectors": 6, "frequency_cm-1": 12, "speed_km_per_s": 1.9, "lifetime_ps": 120, "percent_of_heat": 2.7}, {"branch": 2, "at": "q = (1/21, 1/21, 1/3)", "equivalent_wavevectors": 12, "frequency_cm-1": 17, "speed_km_per_s": 2.1, "lifetime_ps": 47, "percent_of_heat": 1.9}, {"branch": 3, "at": "q = (0, 1/21, 1/3)", "equivalent_wavevectors": 6, "frequency_cm-1": 20, "speed_km_per_s": 3.0, "lifetime_ps": 34, "percent_of_heat": 1.8}, {"branch": 1, "at": "q = (1/21, 1/21, 1/3)", "equivalent_wavevectors": 12, "frequency_cm-1": 16, "speed_km_per_s": 1.8, "lifetime_ps": 49, "percent_of_heat": 1.6}, {"branch": 2, "at": "q = (1/21, 0, 0)", "equivalent_wavevectors": 6, "frequency_cm-1": 9, "speed_km_per_s": 2.1, "lifetime_ps": 57, "percent_of_heat": 1.6}], "heat_capacity_weighted_anharmonic_linewidth_percent_of_frequency": 2.5, "cubic_forces_at_classical_thermal_displacements_percent_of_harmonic": 21, "four_phonon_percent_of_heat_carrying_phonons_scattering": 21, "tunnelling_percent_of_conductivity": 4}, "structure": {"cell": {"a": 4.127, "c": 23.085}, "sites": [["Tl", "3a", 0, 0, 0], ["Dy", "3b", 0, 0, 0.5], ["Se", "6c", 0, 0, 0.2353]], "relaxed_in": "r²SCAN+rVV10", "starting_structure": "a calculated one from the Materials Project"}, "ground_state": {"method": "r²SCAN+rVV10", "program": "our DFT code", "energy_above_hull_meV_per_atom": 0, "magnetic_order_without_4f_moments": "none"}, "notes_on_the_results": {"notes": ["The conductivity would be 32% higher without four-phonon scattering, and 1% lower in the relaxation-time approximation.", "Our own correction for the longest sound waves, which phono3py's mesh samples poorly, gives 8% of the conductivity.", "The grains' walls are taken to scatter every phonon. The conductivity in grains includes 0.07 W/(m K) of tunnelling, which was calculated again with the walls' scattering added to the modes' widths. The values by axis within one grain include tunnelling.", "Tunnelling isn't calculated again for the mean values without four-phonon scattering and with one isotope of each element, but is held at 0.07 W/(m K).", "By the fitted force constants, the lowest optical mode at Γ is 44 cm⁻¹, moving the atoms mostly perpendicular to c, with 61% of its kinetic energy on Tl, 25% on Dy and 14% on Se; and the lowest mode of the waves that double the cell, at q = (0, 0, 3/2), is 34 cm⁻¹, moving the atoms mostly perpendicular to c, with 99% of its kinetic energy on Tl. Under 40 cm⁻¹ the fit can be off by tens of cm⁻¹, and can hide a weak instability. A mode can be low because its atoms are heavy, so these shares needn't show which atom is held most loosely.", "A separate calculation of its harmonic spectrum, by frozen waves, found no imaginary mode at its own wavevectors."]}, "run_times": {"this_property": ["Drawing of randomly displaced supercells: 1 s on 4 vCPUs (AMD EPYC).", "Our DFT code, r²SCAN+rVV10 single point, 46 runs: from 11 s (24 atoms, 12 k-points) to 28 s (32 atoms, 24 k-points) on 16 vCPUs (AMD EPYC), summing to 12 min.", "Our DFT code, r²SCAN+rVV10 single point, 66 runs: from 11 s (16 atoms, 2×2×2 k-mesh) to 47 s (28 atoms, 8 k-points) on 4 vCPUs (AMD EPYC), summing to 28 min.", "Our DFT code, r²SCAN DFPT permittivity and Born charges with their ground state (4 atoms, 196 k-points, 256-point k-mesh for the field's response in a reduced basis, 2,376-point k-mesh for the sum of the electric susceptibility): 4.0 min on 4 vCPUs (AMD EPYC).", "phono3py and FourPhonon, phonon Boltzmann transport with three-phonon scattering and randomly sampled four-phonon processes, after a fit of force constants to given forces (4 atoms, 3,969 three-phonon q-points): 3.0 min on 16 vCPUs (Intel Xeon).", "Together these used 6.0 vCPU-hours."]}}